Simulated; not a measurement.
{"formula": "Mo2CoPt", "space_group": "Pmmm", "property": "electric field gradients and quadrupole couplings", "method": {"name": "r²SCAN", "program": "dft", "known_error": "These runs use the DFT code's usual PAW data, as the ground state did."}, "notes": ["The gradients are for atoms at rest. Vzz is the tensor's principal value of largest size. A coupling is the size of eQVzz/h, for the isotope's tabulated quadrupole moment Q (Stone, IAEA, INDC(NDS)-0833, 2021).", "Spin–orbit coupling is left out, which can move the gradients at and beside Pt. In our tests it moved some heavy elements' by next to nothing, and Bi's in Bi₂Se₃ by over half.", "We haven't compared a gradient at Pt with measurement, so the known error doesn't cover it.", "The gradients are those of the magnetic state, whose order, uneven filling of the orbitals or slight distortion can give a site a gradient or an asymmetry that the structure's symmetry forbids. Where it makes a site's atoms differ, the largest is given. An NQR line leaves out the hyperfine field of that order, which would split it.", "The remaining notes are on the crystal's structure and ground state.", "r²SCAN puts the magnetic metals Cr, Fe and Co too low in energy beside many of their compounds, so one that has been made can seem unstable, most of all where that element is among its competing phases.", "r²SCAN can give a metal moments that are too large, or that the real one lacks, and can choose the wrong order."], "caution": "Some of these results are doubtful; see the notes after them.", "values": {"sites": {"Mo": {"Vzz_1e21_V_per_m2": null}, "Co": {"Vzz_1e21_V_per_m2": -0.95, "asymmetry": 1.0, "isotope": "59Co", "quadrupole_coupling_size_MHz": 9.61, "highest_NQR_line_MHz": 1.84}, "Pt": {"Vzz_1e21_V_per_m2": 5.41, "asymmetry": 0.63, "Vzz_axis": "along a (towards a neighbouring Pt)"}}}, "structure": {"cell": {"a": 2.698, "b": 3.892, "c": 5.423}, "sites": [["Mo", "2q", 0, 0, 0.2303], ["Co", "1f", 0.5, 0.5, 0], ["Pt", "1h", 0.5, 0.5, 0.5]], "relaxed_in": "r²SCAN", "starting_structure": "a calculated one from the Alexandria database"}, "ground_state": {"method": "r²SCAN", "program": "dft", "energy_above_hull_meV_per_atom": 65, "magnetic_order": "antiferromagnetic"}, "notes_on_the_results": {"notes": ["In 10²¹ V/m², Vzz comes out as +0.33 (asymmetry 0.31) at Mo. That isn't given as a value, since it changes much with the k-points.", "By Löwdin's projections in the DFT code, Pt's d orbitals hold 8.82 electrons, and dxy + dx²−y² − (dxz + dyz)/2 − dz² is +0.06, with z along the axis of Vzz. These counts move charge from anions to cations, so they compare only between sites with like neighbours, and to about 0.03 electron. A positive imbalance makes Vzz more positive, but uneven p orbitals, which aren't counted, often outweigh it.", "The gradient at Pt is what is left of large parts that cancel.", "At Co, a coarser mesh of k-points may change the gradient by up to a quarter, or by 0.04 × 10²¹ V/m² where it is small.", "Where the asymmetry is near 1, Vzz's sign and axis say little."]}, "run_times": {"this_property": ["r²SCAN single point with electric field gradients (8 atoms, 3,672 k-points, spin-polarised): 2.9 min on 16 vCPUs (Intel Xeon).", "r²SCAN single point with electric field gradients on a coarser k-mesh as a check (8 atoms, 1,536 k-points, spin-polarised): 2.2 min on 16 vCPUs (Intel Xeon).", "r²SCAN single point (8 atoms, 880 k-points, spin-polarised): 37 s on 16 vCPUs (Intel Xeon).", "Together these used 91 vCPU-minutes."]}}